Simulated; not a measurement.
{"formula": "LaZn2Ga5", "space_group": "Immm", "property": "Bader charges", "method": {"name": "r²SCAN, with Bader's analysis of the density", "program": "our DFT code", "known_error": "In our tests on over 100 crystals, our DFT code's and VASP's mean charges of an element differed by 0.01 e in the median, and by about 0.3 e at most, in perchlorates, where our DFT code's match a calculation with all the electrons."}, "notes": ["A Bader charge is not an oxidation state: in a salt it's usually smaller, and in an alloy it also counts how the atoms share the space.", "Our own script averages the atoms' charges, and gives any maximum of the density on a bond between two like atoms of a non-metal or metalloid to those atoms.", "Electrons between the atoms, as in an electride, count as an atom's unless the density has a maximum there."], "values": {"mean_charges_e": {"La": 1.47, "Zn": -0.12, "Ga": -0.25}, "mean_basin_volumes_Å3": {"La": 24.0, "Zn": 16.6, "Ga": 19.0}}, "structure": {"cell": {"a": 4.283, "b": 6.886, "c": 10.33}, "sites": [["La", "2a", 0, 0, 0], ["Zn", "4j", 0.5, 0, 0.2556], ["Ga", "2d", 0.5, 0, 0.5], ["Ga", "8l", 0, 0.1888, 0.3663]], "relaxed_in": "r²SCAN", "starting_structure": "a calculated one from the Alexandria database"}, "ground_state": {"method": "r²SCAN", "program": "our DFT code", "energy_above_hull_meV_per_atom": 115, "magnetic_order": "none"}, "run_times": {"this_property": ["Our DFT code, r²SCAN single point with Bader charges (8 atoms, 576 k-points): 42 s on 4 vCPUs (Intel Xeon)."]}}